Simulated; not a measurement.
{"formula": "BAsO4", "space_group": "I-4", "property": "Raman spectrum", "method": {"name": "harmonic modes at Γ, from force constants, Born charges and Raman tensors by perturbation theory in r²SCAN, with Placzek's formula for a powder's areas at 532 nm and 300 K, off resonance", "program": "The DFT code, with our own scripts for the modes, their symmetries and their areas", "known_error": "In our tests on 40 insulators, half of 110 measured Raman lines were met within 1.4%, and nine in ten within 7%; the line of largest area was the one that is measured strongest in 8 of 10 crystals (whose spectra we took from memory), and no efficiency was set against a measured one."}, "notes": ["Strongest means of largest area. Widths aren't calculated, and a narrow line may stand taller.", "Only a few kinds of bond are examined in naming a mode's motion, so it may also stretch others.", "The remaining notes are on the crystal's structure and ground state.", "The gap in r²SCAN is typically 20 to 30% too narrow, by our tests."], "values": {"lines_allowed_by_symmetry": 11, "strongest_line_cm-1": 495, "strongest_line_percent_of_area": 44, "strongest_line_efficiency_1e-9_per_cm_per_sr": 210, "total_efficiency_1e-9_per_cm_per_sr": 470, "lines": [{"frequency_cm-1": 216, "symmetry": "E", "area_percent_of_strongest": 17, "kinetic_energy_and_motion": "O 95%; turns BO₄ groups"}, {"frequency_cm-1": 369, "symmetry": "B", "area_percent_of_strongest": 2, "kinetic_energy_and_motion": "O 66%, As 34%"}, {"frequency_cm-1": 390, "symmetry": "A", "area_percent_of_strongest": 4, "kinetic_energy_and_motion": "O 100%; bends BO₄ groups"}, {"frequency_cm-1": 479, "symmetry": "E", "area_percent_of_strongest": 2, "kinetic_energy_and_motion": "O 57%, As 32%"}, {"frequency_cm-1": 495, "symmetry": "A", "area_percent_of_strongest": 100, "kinetic_energy_and_motion": "O 100%; turns BO₄ groups"}, {"frequency_cm-1": 579, "symmetry": "B", "area_percent_of_strongest": 2, "kinetic_energy_and_motion": "O 94%; bends BO₄ groups"}, {"frequency_cm-1": 803, "symmetry": "B", "area_percent_of_strongest": 6, "kinetic_energy_and_motion": "O 45%, B 39%, As 15%; bends BO₄ groups"}, {"frequency_cm-1": 844, "symmetry": "E", "area_percent_of_strongest": 29, "kinetic_energy_and_motion": "O 56%, B 31%; bends BO₄ groups"}, {"frequency_cm-1": 902, "symmetry": "B", "area_percent_of_strongest": 2, "kinetic_energy_and_motion": "O 51%, B 48%; stretches B–O antisymmetrically"}, {"frequency_cm-1": 921, "symmetry": "E", "area_percent_of_strongest": 2, "kinetic_energy_and_motion": "B 50%, O 49%; stretches B–O antisymmetrically"}, {"frequency_cm-1": 980, "symmetry": "A", "area_percent_of_strongest": 59, "kinetic_energy_and_motion": "O 100%; stretches B–O symmetrically"}], "optical_modes_by_where_symmetry_allows_them": {"Raman": "3A", "Raman and infrared": "4B + 4E"}, "mean_electronic_permittivity": 2.85}, "structure": {"cell": {"a": 4.486, "c": 6.813}, "sites": [["B", "2a", 0, 0, 0], ["As", "2c", 0, 0.5, 0.25], ["O", "8g", 0.1579, 0.2246, 0.1175]], "relaxed_in": "r²SCAN", "starting_structure": "a measured one from the Crystallography Open Database"}, "ground_state": {"method": "r²SCAN", "program": "dft", "energy_above_hull_meV_per_atom": 0, "magnetic_order": "none"}, "notes_on_the_results": {"notes": ["In the vibration at 495 cm⁻¹, with the largest move of an atom taken as 0.1 Å, the first-order changes of length include +0.04 Å for B–O (1.47 Å long) and +0.05 Å for As–O (1.69 Å long).", "Polar modes are given at their transverse frequencies, with only the Raman area that is scattered within about 15 cm⁻¹ of those. Their longitudinal and oblique waves scatter at other frequencies, up to 1112 cm⁻¹, and are left out of the lines, the total and the shares.", "A separate calculation of its harmonic spectrum, by frozen waves, found no imaginary mode at its own wavevectors.", "The remaining notes are on the crystal's structure and ground state.", "An estimate puts this formula's other structure higher. It rests on a stored DFT result in the DFT code's r²SCAN+rVV10, shifted by a fit to the scale of the DFT code's r²SCAN. Only the shift depends on a structure that a learned potential relaxed."]}, "run_times": {"this_property": ["r²SCAN DFPT Γ-point phonons, permittivity and Born charges with their ground state (6 atoms, 5×5×5 k-mesh, further k-points of its own for the field's response): 17 s on 4 vCPUs (AMD EPYC).", "r²SCAN DFPT Raman tensors and χ⁽²⁾ with their ground state (6 atoms, 4×4×4 k-mesh, further k-points of its own for the field's response): 6 s on 16 vCPUs (AMD EPYC).", "Together these used 2.7 vCPU-minutes."]}}